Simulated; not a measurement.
{"formula": "Hf3C2O", "space_group": "C2/m", "property": "plasma frequency and Fermi velocity", "method": {"name": "r²SCAN", "program": "The DFT code and BoltzTraP2 26.3.1", "known_error": "In our tests on 28 metals, its plasma frequencies missed the measured ones by 13% in the median and were mostly too high, most of all in the magnets Fe and FeSn, at 1.7 and 2.6 times the measured."}, "notes": ["BoltzTraP2 interpolated the bands from 8004 irreducible k-points. The sums over the Fermi surface are at 300 K, without spin–orbit coupling. The plasma frequency is Drude's, unscreened. All electrons are taken to have one mean free path λ, which isn't calculated. Correlations that make electrons heavier are left out."], "values": {"plasma_frequency_eV": 4.55, "rms_fermi_velocity_1e5_m_per_s": 6.27, "resistivity_times_mean_free_path_1e-16_ohm_m2": 16.1, "lowest_plasma_frequency_eV": 3.87, "highest_plasma_frequency_eV": 5.6, "resistivity_times_mean_free_path_along_best_axis_1e-16_ohm_m2": 11.8, "resistivity_times_mean_free_path_along_worst_axis_1e-16_ohm_m2": 20.7}, "structure": {"cell": {"a": 10.889, "b": 3.255, "c": 9.24, "beta": 115.58}, "sites": [["Hf", "4i", 0.0076, 0, 0.2563], ["Hf", "4i", 0.3351, 0, 0.4245], ["Hf", "4i", 0.3453, 0, 0.9129], ["C", "2a", 0, 0, 0], ["C", "2c", 0, 0, 0.5], ["C", "4i", 0.3355, 0, 0.6691], ["O", "4i", 0.3287, 0, 0.1554]], "relaxed_in": "r²SCAN", "starting_structure": "a calculated one from the Alexandria database"}, "ground_state": {"method": "r²SCAN", "program": "dft", "energy_above_hull_meV_per_atom": 46, "magnetic_order": "none"}, "notes_on_the_results": {"notes": ["The plasma frequency is 5.60 eV along b, 3.96 at 11° from [101] and 3.87 along [10−1], with a root mean square of 4.55. On their own k-mesh, these sums have 0.25 states per eV and atom at the Fermi level.", "The resistivity times λ is 11.8 × 10⁻¹⁶ Ω m² along b, 18.7 at 2° from the normal to the ab plane and 20.7 at 2° from a, with a harmonic mean of 16.1."]}, "run_times": {"this_property": ["r²SCAN single point with band energies, 13 runs (12 atoms, 288 k-points): from 18 s (bands at 144 k-points) to 60 s (bands at 2,001 k-points) on 16 vCPUs (AMD EPYC), summing to 7.8 min.", "BoltzTraP2, band interpolation and Boltzmann transport, 4 runs (12 atoms, 5 bands): from 8 s (144 irreducible k-points) to 66 s (2,999 irreducible k-points) on 4 vCPUs (AMD EPYC), summing to 94 s.", "BoltzTraP2, band interpolation and Boltzmann transport (12 atoms, 5 bands, 8,004 irreducible k-points): 3.3 min on 32 vCPUs (AMD EPYC).", "Together these used 4.0 vCPU-hours."]}}